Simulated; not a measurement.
{"formula": "In2Ta3S6", "space_group": "R32", "property": "plasma frequency and Fermi velocity", "method": {"name": "r²SCAN", "program": "The DFT code and BoltzTraP2 26.3.1", "known_error": "In our tests on 28 metals, its plasma frequencies missed the measured ones by 13% in the median and were mostly too high, most of all in the magnets Fe and FeSn, at 1.7 and 2.6 times the measured."}, "notes": ["BoltzTraP2 interpolated the bands from 264 irreducible k-points. The sums over the Fermi surface are at 300 K, without spin–orbit coupling. The plasma frequency is Drude's, unscreened. All electrons are taken to have one mean free path λ, which isn't calculated. Correlations that make electrons heavier are left out."], "caution": "The crystal's structure or ground state is in some doubt; see the notes after the results.", "values": {"plasma_frequency_eV": 2.15, "rms_fermi_velocity_1e5_m_per_s": 4.05, "resistivity_times_mean_free_path_1e-16_ohm_m2": 43.9, "lowest_plasma_frequency_eV": 0.54, "highest_plasma_frequency_eV": 2.6, "resistivity_times_mean_free_path_along_best_axis_1e-16_ohm_m2": 29.9, "resistivity_times_mean_free_path_along_worst_axis_1e-16_ohm_m2": 646}, "structure": {"cell": {"a": 5.793, "c": 25.495}, "sites": [["In", "6c", 0, 0, 0.1419], ["Ta", "3a", 0, 0, 0], ["Ta", "6c", 0, 0, 0.3332], ["S", "18f", -0.0017, 0.331, 0.6058]], "relaxed_in": "r²SCAN", "starting_structure": "a calculated one from the Materials Project"}, "ground_state": {"method": "r²SCAN", "program": "dft", "energy_above_hull_meV_per_atom": 0, "magnetic_order": "none"}, "notes_on_the_results": {"notes": ["The plasma frequency is 2.60 eV in the ab plane and 0.54 along c, with a root mean square of 2.15. On their own k-mesh, these sums have 0.24 states per eV and atom at the Fermi level.", "The resistivity times λ is 29.9 × 10⁻¹⁶ Ω m² in the ab plane and 646 along c, with a harmonic mean of 43.9.", "The remaining notes are on the crystal's structure and ground state.", "The crystal's relaxation moved far from the starting structure."]}, "run_times": {"this_property": ["r²SCAN single point with band energies (11 atoms, 196 k-points, bands at 40 k-points): 16 s on 4 vCPUs (AMD EPYC).", "r²SCAN single point with band energies, 4 runs (11 atoms, 196 k-points): from 15 s (bands at 98 k-points) to 27 s (bands at 264 k-points) on 16 vCPUs (AMD EPYC), summing to 92 s.", "BoltzTraP2, band interpolation and Boltzmann transport, 3 runs (11 atoms, 3 bands): from 3 s (98 irreducible k-points) to 4 s (264 irreducible k-points) on 4 vCPUs (AMD EPYC), summing to 11 s.", "Together these used 26 vCPU-minutes."]}}